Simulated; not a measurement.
{"formula": "GaSe", "space_group": "P6_3/mmc", "property": "Raman spectrum", "method": {"name": "harmonic modes at Γ, from force constants by displacements in r²SCAN+rVV10, and Born charges and Raman tensors by perturbation theory in r²SCAN, with Placzek's formula for a powder's areas at 532 nm and 300 K, off resonance", "program": "The DFT code, with our own scripts for the modes, their symmetries and their areas", "known_error": "In our tests on 40 insulators, half of 110 measured Raman lines were met within 1.4%, and nine in ten within 7%; the line of largest area was the one that is measured strongest in 8 of 10 crystals (whose spectra we took from memory), and no efficiency was set against a measured one."}, "notes": ["Strongest means of largest area. Widths aren't calculated, and a narrow line may stand taller.", "Only a few kinds of bond are examined in naming a mode's motion, so it may also stretch others.", "The remaining notes are on the crystal's structure and ground state.", "The gap in r²SCAN+rVV10 is typically 20 to 30% too narrow, by our tests."], "caution": "Some of these results are doubtful; see the notes after them.", "values": {"lines_allowed_by_symmetry": 6, "strongest_line_cm-1": 135, "strongest_line_percent_of_area": 76, "strongest_line_efficiency_1e-9_per_cm_per_sr": 3800, "total_efficiency_1e-9_per_cm_per_sr": 5000, "lines": [{"frequency_cm-1": 18, "symmetry": "E2g", "area_percent_of_strongest": null, "kinetic_energy_and_motion": "Se 53%, Ga 47%"}, {"frequency_cm-1": 59, "symmetry": "E1g", "area_percent_of_strongest": 20, "kinetic_energy_and_motion": "Se 53%, Ga 47%"}, {"frequency_cm-1": 135, "symmetry": "A1g", "area_percent_of_strongest": 100, "kinetic_energy_and_motion": "Se 85%, Ga 15%"}, {"frequency_cm-1": 208, "symmetry": "E1g", "area_percent_of_strongest": 4, "kinetic_energy_and_motion": "Ga 53%, Se 47%; stretches Ga–Se"}, {"frequency_cm-1": 213, "symmetry": "E2g", "area_percent_of_strongest": "<1", "kinetic_energy_and_motion": "Ga 53%, Se 47%; stretches Ga–Se"}, {"frequency_cm-1": 309, "symmetry": "A1g", "area_percent_of_strongest": 8, "kinetic_energy_and_motion": "Ga 85%, Se 15%"}], "optical_modes_by_where_symmetry_allows_them": {"Raman": "2A1g + 2E1g + 2E2g", "infrared": "A2u + E1u", "neither Raman nor infrared": "2B1g + 2B2u + 2E2u"}, "mean_electronic_permittivity": 6.79}, "measured": ["Measured: electronic permittivity 5.76 (hexagonal, along c).", "Measured: electronic permittivity 7.44 (hexagonal, in the basal plane)."], "structure": {"cell": {"a": 3.754, "c": 16.115}, "sites": [["Ga", "4f", "1/3", "2/3", 0.1745], ["Se", "4f", "1/3", "2/3", 0.6027]], "relaxed_in": "r²SCAN+rVV10", "starting_structure": "a measured one from the Crystallography Open Database"}, "ground_state": {"method": "r²SCAN+rVV10", "program": "dft", "energy_above_hull_meV_per_atom": 0, "magnetic_order": "none"}, "notes_on_the_results": {"notes": ["Its lines under 50 cm⁻¹ aren't counted among the strongest, in the shares or in the efficiencies. They lie close to the laser's own line, and their areas go nearly as the inverse square of an unsure frequency. As calculated, and in percent of the strongest line above 50 cm⁻¹, the area is 6 at 18 cm⁻¹.", "In the vibration at 135 cm⁻¹, with the largest move of an atom taken as 0.1 Å, the first-order changes of length include +0.09 Å for Ga–Ga (2.43 Å long) and +0.03 Å for Ga–Se (2.46 Å long).", "With a least direct gap of only 1.46 eV in r²SCAN+rVV10, the Raman strengths are rough, and in our test a gap of 1.2 eV gave ZnO the wrong strongest line. They grow fast as a gap narrows, so any error in the gap shows in them, and a laser of 2.33 eV that is near the real gap, or above it, gives other strengths, by resonance.", "The lowest frequency is too near zero to tell whether the crystal would distort, since for such a vibration a real one under 20 cm⁻¹ can't be told from an imaginary one.", "A separate calculation of its harmonic spectrum, by frozen waves, found no imaginary mode at its own wavevectors."]}, "run_times": {"this_property": ["r²SCAN+rVV10 finite-difference Γ-point phonons with their ground state (8 atoms, 128 k-points): 23 s on 16 vCPUs (AMD EPYC).", "r²SCAN DFPT permittivity and Born charges with their ground state (8 atoms, 128 k-points, 432-point k-mesh for the density and further k-points of its own for the field's response): 32 s on 16 vCPUs (AMD EPYC).", "r²SCAN DFPT Raman tensors and χ⁽²⁾ with their ground state (8 atoms, 72 k-points, 784-point k-mesh for the density and further k-points of its own for the field's response): 7.3 min on 16 vCPUs (AMD EPYC).", "Together these used 2.2 vCPU-hours."]}}